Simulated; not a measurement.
{"material": "amorphous SiO₂/largely crystalline HfO₂ with an oxide layer of Tb", "family": "dipole layers between amorphous silica and largely crystalline hafnia", "design": {"dopant": "Tb", "codopant": null, "share": 50}, "added_cations_1e14_per_cm2": {"Tb": 7.26}, "method": "Learned potentials made this structure. NEP89 quenched the two films, and PET-MAD relaxed them, and then, with every mass set to 25 u, melted the middle of the stack at 5000 K, held it at 3200 K for 4.5 ps, cooled it to 1400 K in 9 ps and then to 100 K, and relaxed it. r²SCAN in our DFT code at 500 eV (PAW, Γ point, dipole correction) then relaxed it for up to 12 steps, towards 0.12 eV/Å. Atoms tagged 0 stayed where the potentials put them, and those tagged 2 moved as one body. The undoped stacks' and crystalline oxides' values were calculated beforehand in our DFT code, with the same PAW files. A threshold shift is the vacuum step of a blank, which is the same stack with a layer of HfO₂, less this stack's. The learned potential is poor for open 4f shells, so it melted Y in place of Tb, and only the DFT relaxation tells the two apart. There Tb is trivalent, with its 4f electrons held in the core, so their levels are left out of the gap.", "check_against_measurements": "This method missed its check: for six elements, differences between mean shifts were 0.32 V off, where 0.25 was allowed and predicting no change gives 0.44. That supports a large change's direction, and not its size. The other quantities are unchecked. No measured shift was compared for Tb.", "limits": "There is no silicon channel, gate metal or fixed charge, and the layer was put at the interface by hand. The potentials have no explicit long-range electrostatics. PET-MAD's energies favour large dipoles more than r²SCAN's do, so it probably exaggerates differences between layers. The slab's free faces can set its gap. The melt's height is fixed by an assumed volume for each oxide, which the added thickness mostly repeats.", "note": "This is one small glass. Its step scatters from glass to glass by 0.6 to 1.2 V, depending on the layer, so only the mean of many is a prediction. A state's shares are as our DFT code divides it among the atoms, and another division would give other shares.", "caution": "Some of these results are doubtful; see the notes after them.", "zero_of_the_shifts": "The blank only adds HfO₂ to HfO₂, which should shift nothing, yet its vacuum step lies 0.26 ± 0.05 V from that of the stack with no layer, for an unknown cause. So the zero of these shifts is unsure by about that much, and those from the blank were mostly more negative than the measured ones.", "threshold_shift_of_all_cells_V": {"mean": -0.387, "standard_error": 0.08, "cells": 128, "mean_from_the_stack_with_no_layer": -0.123}, "r2SCAN": {"vacuum_step_hafnia_less_silica_eV": -1.842, "slab_gap_eV": 3.894, "highest_filled_state_shares": {"Si": 0.01, "O": 0.95, "Hf": 0.03, "Tb": 0.01}, "lowest_empty_state_shares": {"Si": 0.0, "O": 0.41, "Hf": 0.58, "Tb": 0.01}, "threshold_shift_V": -0.18, "largest_force_left_eV_per_angstrom": 0.091, "dopants": {"Tb": {"effective_coordination_number": 5.91, "oxygen_bond_angstrom": 2.33, "share_of_its_oxygens_on_Si": 0.41, "share_of_its_oxygens_on_Hf": 0.71}}, "Si_O_Si_bridges": 41, "oxygens_on_one_Si": 14, "O_O_bonds": 0}, "structure_from_the_learned_potentials": {"cell_angstrom": [10.5, 10.5, 29.0], "elements": "Si O Si O Si O Si Si O O O Si O Si O O O Si O O O O Si O Si O O O O Si O O O O O O Si Si Si Si Si O O O O O Si O O O O O O O O O Si O O O Si Si O O O Si O Si O O Si Si O O Hf Hf O O Hf O Hf O O O O Hf Hf O Hf O Hf O O Hf O O O O O Hf O Hf O O O O Hf O O O O Hf O O Hf O O Hf Hf O O Hf O Hf Hf O Hf O O O Hf O O O Hf O O O O O O Hf Hf O O O Tb Tb O O Tb Tb O Tb O O Tb O O O O O Tb Tb", "tags": "01010000111111011111110110011001001011101000011110000010000101001101001012122112212112211222111221112121111122121111221112221212122122122212122211111111111111111111", "positions_angstrom": [[3.743, 9.258, 7.206], [5.723, 3.417, 10.665], [0.996, 9.025, 6.364], [3.765, 1.606, 10.802], [5.669, 6.847, 7.372], [3.729, 0.395, 7.419], [1.188, 6.043, 6.045], [9.689, 3.949, 5.813], [9.803, 9.218, 12.232], [1.968, 0.188, 12.276], [7.272, 10.278, 12.628], [8.682, 1.502, 9.281], [10.342, 6.62, 11.83], [0.801, 5.91, 12.919], [6.398, 7.084, 8.797], [10.312, 5.856, 14.205], [5.218, 0.591, 15.044], [8.953, 6.659, 14.66], [0.407, 4.575, 9.782], [8.907, 0.478, 10.523], [5.953, 6.306, 17.493], [1.319, 4.541, 12.228], [3.985, 4.706, 6.166], [6.149, 8.515, 15.499], [1.526, 3.894, 10.744], [5.349, 4.508, 5.24], [6.988, 3.467, 7.074], [8.373, 2.962, 10.021], [1.222, 2.314, 10.855], [10.188, 5.199, 8.479], [9.614, 4.097, 7.441], [9.38, 1.029, 13.238], [8.946, 6.193, 8.763], [3.477, 3.138, 6.404], [4.887, 6.359, 13.441], [4.702, 2.614, 8.486], [4.25, 1.891, 14.671], [9.986, 8.01, 11.135], [4.316, 2.93, 10.038], [4.295, 1.884, 7.102], [7.284, 3.78, 10.954], [2.595, 9.152, 6.056], [4.532, 5.652, 7.416], [8.241, 4.316, 5.108], [0.747, 9.041, 7.975], [3.082, 4.03, 10.201], [3.54, 7.094, 14.016], [8.457, 7.888, 10.489], [0.866, 8.279, 10.308], [8.18, 1.117, 6.07], [0.695, 7.567, 5.697], [9.844, 1.242, 8.079], [0.072, 10.287, 5.876], [0.232, 5.026, 5.227], [1.943, 0.114, 9.676], [2.716, 5.594, 5.641], [6.854, 4.629, 5.922], [5.634, 1.477, 6.289], [7.288, 1.22, 8.48], [5.136, 2.728, 13.617], [9.772, 1.103, 6.428], [8.808, 0.034, 12.097], [5.046, 8.304, 6.869], [3.22, 8.6, 8.599], [7.365, 5.404, 10.669], [7.721, 6.647, 9.681], [6.85, 6.189, 6.432], [1.745, 9.101, 9.215], [0.929, 5.877, 7.656], [10.278, 2.436, 5.629], [2.236, 1.027, 10.973], [7.044, 1.832, 6.984], [0.428, 2.678, 17.829], [3.078, 3.045, 21.879], [7.571, 2.927, 19.833], [1.829, 6.537, 23.466], [5.932, 4.792, 23.89], [3.418, 6.8, 15.632], [2.851, 10.464, 19.468], [0.682, 4.788, 23.892], [1.83, 3.04, 23.466], [2.671, 1.436, 14.602], [8.327, 3.039, 21.88], [8.311, 3.122, 18.002], [2.944, 3.712, 17.936], [9.741, 8.288, 22.362], [7.079, 3.04, 23.466], [4.533, 1.011, 20.223], [3.703, 3.183, 19.667], [0.685, 8.288, 23.886], [4.492, 8.292, 22.361], [5.606, 10.041, 22.076], [9.646, 4.732, 20.238], [7.341, 4.838, 17.233], [5.616, 3.047, 18.837], [0.684, 1.29, 23.889], [8.326, 6.543, 21.879], [1.999, 1.708, 19.843], [1.0, 6.558, 17.634], [6.191, 9.84, 19.84], [3.125, 4.793, 23.838], [0.474, 8.483, 17.156], [0.355, 6.536, 22.076], [6.641, 3.52, 15.814], [4.564, 8.462, 20.205], [1.696, 8.952, 18.813], [9.419, 1.271, 17.301], [5.754, 9.75, 17.898], [0.357, 3.04, 22.076], [3.076, 10.039, 21.878], [1.657, 9.183, 15.794], [9.742, 4.788, 22.363], [8.646, 6.417, 17.797], [10.039, 7.821, 20.2], [2.045, 2.438, 16.445], [1.772, 4.197, 15.695], [8.376, 1.293, 23.837], [1.828, 10.038, 23.463], [8.625, 6.51, 19.751], [7.152, 1.001, 19.35], [9.513, 1.794, 20.153], [9.742, 1.29, 22.362], [5.934, 1.29, 23.891], [7.078, 6.541, 23.465], [0.488, 3.138, 19.726], [3.126, 8.29, 23.836], [5.3, 6.517, 19.372], [3.126, 1.292, 23.831], [9.384, 7.908, 15.645], [8.373, 4.791, 23.834], [4.492, 4.791, 22.362], [7.068, 5.067, 19.551], [8.377, 8.29, 23.838], [8.326, 10.042, 21.88], [2.559, 5.536, 16.948], [5.606, 3.04, 22.077], [3.077, 6.54, 21.879], [5.935, 8.293, 23.889], [4.147, 2.66, 16.098], [0.353, 10.039, 22.076], [7.518, 3.545, 12.558], [4.494, 1.29, 22.36], [7.08, 10.04, 23.467], [5.605, 6.542, 22.075], [2.134, 6.759, 13.284], [7.823, 1.06, 16.145], [1.665, 6.759, 19.921], [7.519, 8.32, 17.084], [7.079, 7.978, 19.53], [1.848, 4.564, 20.062], [6.196, 8.422, 13.438], [4.092, 9.288, 16.088], [3.481, 6.514, 18.56], [7.254, 1.631, 14.077], [3.926, 8.671, 13.903], [3.344, 0.524, 17.634], [0.912, 0.072, 14.071], [7.995, 5.578, 15.443], [0.299, 1.247, 15.87], [9.459, 9.765, 17.658], [7.888, 7.05, 13.491], [4.529, 4.883, 20.34], [5.841, 1.585, 17.222], [6.324, 4.768, 13.988]]}, "structure_after_r2SCAN": {"cell_angstrom": [10.5, 10.5, 29.0], "elements": "Si O Si O Si O Si Si O O O Si O Si O O O Si O O O O Si O Si O O O O Si O O O O O O Si Si Si Si Si O O O O O Si O O O O O O O O O Si O O O Si Si O O O Si O Si O O Si Si O O Hf Hf O O Hf O Hf O O O O Hf Hf O Hf O Hf O O Hf O O O O O Hf O Hf O O O O Hf O O O O Hf O O Hf O O Hf Hf O O Hf O Hf Hf O Hf O O O Hf O O O Hf O O O O O O Hf Hf O O O Tb Tb O O Tb Tb O Tb O O Tb O O O O O Tb Tb", "tags": "01010000111111011111110110011001001011101000011110000010000101001101001012122112212112211222111221112121111122121111221112221212122122122212122211111111111111111111", "positions_angstrom": [[3.743, 9.258, 7.206], [5.76, 3.449, 10.621], [0.996, 9.025, 6.364], [3.813, 1.616, 10.794], [5.669, 6.847, 7.372], [3.729, 0.395, 7.419], [1.188, 6.043, 6.045], [9.689, 3.949, 5.813], [9.807, 9.227, 12.205], [2.022, 0.152, 12.196], [7.299, 10.357, 12.517], [8.692, 1.523, 9.257], [10.351, 6.611, 11.73], [0.842, 5.951, 12.829], [6.398, 7.084, 8.797], [10.373, 5.966, 14.127], [5.244, 0.731, 14.908], [9.002, 6.769, 14.526], [0.424, 4.554, 9.758], [8.963, 0.504, 10.482], [6.038, 6.485, 17.335], [1.344, 4.552, 12.197], [3.985, 4.706, 6.166], [6.206, 8.659, 15.292], [1.554, 3.897, 10.722], [5.349, 4.508, 5.24], [6.988, 3.467, 7.074], [8.395, 2.995, 9.963], [1.269, 2.316, 10.836], [10.188, 5.199, 8.479], [9.614, 4.097, 7.441], [9.42, 1.057, 13.182], [8.946, 6.193, 8.763], [3.477, 3.138, 6.404], [4.916, 6.433, 13.256], [4.702, 2.614, 8.486], [4.266, 2.02, 14.513], [9.991, 8.029, 11.099], [4.343, 2.948, 10.033], [4.295, 1.884, 7.102], [7.319, 3.805, 10.906], [2.595, 9.152, 6.056], [4.532, 5.652, 7.416], [8.241, 4.316, 5.108], [0.747, 9.041, 7.975], [3.109, 4.04, 10.186], [3.582, 7.169, 13.848], [8.459, 7.928, 10.449], [0.879, 8.326, 10.304], [8.18, 1.117, 6.07], [0.695, 7.567, 5.697], [9.844, 1.242, 8.079], [0.072, 10.287, 5.876], [0.232, 5.026, 5.227], [1.973, 0.153, 9.607], [2.716, 5.594, 5.641], [6.854, 4.629, 5.922], [5.634, 1.477, 6.289], [7.288, 1.22, 8.48], [5.166, 2.856, 13.476], [9.772, 1.103, 6.428], [8.852, 0.065, 12.045], [5.046, 8.304, 6.869], [3.22, 8.6, 8.599], [7.381, 5.435, 10.669], [7.73, 6.668, 9.674], [6.85, 6.189, 6.432], [1.754, 9.128, 9.206], [0.929, 5.877, 7.656], [10.278, 2.436, 5.629], [2.284, 1.032, 10.925], [7.044, 1.832, 6.984], [0.472, 2.833, 17.672], [3.14, 3.21, 21.713], [7.612, 3.099, 19.686], [1.891, 6.701, 23.299], [5.994, 4.956, 23.723], [3.486, 6.878, 15.463], [2.895, 10.631, 19.296], [0.744, 4.952, 23.726], [1.891, 3.204, 23.299], [2.695, 1.536, 14.457], [8.389, 3.203, 21.713], [8.365, 3.278, 17.87], [2.983, 3.849, 17.782], [9.803, 8.452, 22.195], [7.141, 3.204, 23.3], [4.592, 1.143, 20.051], [3.745, 3.352, 19.511], [0.747, 8.452, 23.72], [4.553, 8.456, 22.195], [5.668, 10.205, 21.91], [9.694, 4.894, 20.079], [7.406, 4.994, 17.096], [5.66, 3.216, 18.714], [0.746, 1.454, 23.722], [8.388, 6.707, 21.713], [2.05, 1.871, 19.692], [1.053, 6.686, 17.494], [6.231, 10.01, 19.668], [3.187, 4.957, 23.671], [0.504, 8.599, 17.041], [0.417, 6.7, 21.91], [6.653, 3.656, 15.728], [4.608, 8.617, 20.045], [1.758, 9.102, 18.652], [9.46, 1.403, 17.191], [5.788, 9.9, 17.735], [0.419, 3.204, 21.909], [3.138, 10.203, 21.712], [1.713, 9.254, 15.696], [9.804, 4.952, 22.196], [8.726, 6.586, 17.643], [10.097, 7.994, 20.037], [2.072, 2.571, 16.289], [1.808, 4.332, 15.538], [8.438, 1.457, 23.671], [1.89, 10.202, 23.296], [8.681, 6.688, 19.588], [7.202, 1.162, 19.205], [9.579, 1.945, 19.994], [9.804, 1.454, 22.195], [5.996, 1.454, 23.725], [7.14, 6.705, 23.298], [0.536, 3.305, 19.559], [3.188, 8.454, 23.67], [5.361, 6.678, 19.206], [3.188, 1.456, 23.664], [9.423, 8.047, 15.475], [8.435, 4.955, 23.668], [4.553, 4.955, 22.196], [7.12, 5.236, 19.396], [8.439, 8.455, 23.671], [8.388, 10.206, 21.714], [2.594, 5.662, 16.791], [5.667, 3.204, 21.911], [3.138, 6.704, 21.713], [5.996, 8.457, 23.722], [4.163, 2.81, 15.927], [0.415, 10.203, 21.909], [7.586, 3.559, 12.493], [4.556, 1.454, 22.194], [7.142, 10.204, 23.3], [5.667, 6.706, 21.908], [2.174, 6.828, 13.124], [7.869, 1.192, 16.039], [1.743, 6.92, 19.768], [7.558, 8.483, 16.917], [7.13, 8.141, 19.376], [1.913, 4.714, 19.908], [6.212, 8.489, 13.219], [4.139, 9.413, 15.917], [3.556, 6.661, 18.378], [7.276, 1.7, 13.958], [3.954, 8.747, 13.739], [3.37, 0.702, 17.47], [0.932, 0.106, 13.996], [8.07, 5.675, 15.313], [0.341, 1.341, 15.769], [9.498, 9.897, 17.525], [7.931, 7.108, 13.346], [4.578, 5.053, 20.178], [5.863, 1.758, 17.074], [6.379, 4.868, 13.856]]}, "notes_on_the_results": {"known_limit": "Where our DFT code holds a lanthanide's 4f shell in the core, it uses pslibrary's PAW files with an added f projector. That projector was set by agreement with VASP, so a repeat in VASP isn't wholly independent. "}, "run_times": ["melt and quench of 2 cells with the learned potential PET-MAD, 64 runs (164 atoms): 2,140 to 5,360 s each on 4 vCPUs (AMD EPYC, Intel Xeon).", "r²SCAN relaxation in our DFT code, 128 runs (164 atoms): 125 to 1,209 s each on 16 vCPUs (AMD EPYC, Intel Xeon).", "HSE06 single point in our DFT code, 4 runs (164 atoms): 485 to 1,834 s each on 16 vCPUs (AMD EPYC, Intel Xeon)."]}